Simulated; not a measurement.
{"material": "monolayer SnSe on VTe₂", "family": "contacts to monolayer semiconductors", "design": {"channel": "SnSe", "contact": "VTe2", "face": null}, "system": "monolayer SnSe on VTe₂", "channel": "SnSe", "contact": "VTe₂", "contact_structure": "1T", "contact_face": "(0001)", "method": "One unstrained sheet on a slab of the contact, relaxed in r²SCAN+rVV10 by our DFT code, with 0.1 eV of Gaussian smearing, from a structure that the learned potential PET-MAD had chosen and relaxed. The free sheet's HSE06 band edges, with spin–orbit shifts from r²SCAN in VASP, are placed by the electrostatic potential at the sheet's innermost atoms. The values are the cells' weighted mean.", "check_against_measurements": {"summary": "Against published spectra of 18 monolayers on clean conductors (such as those of Bruix et al.), hole barriers were 0.20 eV off (root mean square, and 0.64 at worst), and the change from one channel to another 0.13 eV off, while three monolayer transistors' electron barriers (Xing et al. and Liu et al.) were 0.16 to 0.63 eV under the calculated ones. The change from one contact to another is much less sure: in those spectra it was 0.23 eV off, no better than predicting no change (0.20), and in devices, mostly of thicker flakes that were calculated as one sheet, it was 0.34 eV off against 0.42, a gain that rests on one laboratory's series, with only 5 of 14 large calculated changes measured at half their size or more. One more measured contact gave no result, as its relaxation didn't settle. A later comparison, with one spectrum each of MoSSe, WSSe, PtTe₂, phosphorene, arsenene and PbI₂ (such as that of Sakano et al.), was worse: their hole barriers were 0.38 eV off (0.73 for phosphorene), and a change of channel 0.41 eV, against 0.73 for predicting none. Beyond those, only the dichalcogenides of Mo and W, PtSe₂, InSe and GaSe were compared. The other properties, the metallic compounds and most of the other contacts weren't.", "properties": {"electron barrier": {"bar": "missed, with an error of 0.23 eV in a change of contact in spectra, against 0.20 for predicting no change, though it met the bar in devices and, over all the spectra, for a change of channel", "least_change_taken_as_resolved": "0.45 eV"}, "hole barrier": {"bar": "missed, with an error of 0.23 eV in a change of contact in spectra, against 0.20 for predicting no change, though it met the bar in devices and, over all the spectra, for a change of channel", "least_change_taken_as_resolved": "0.45 eV"}}, "failed": {"a barrier's change between two contacts, against spectra": "an error in a change of 0.23 eV, against a bar of 0.40 and 0.20 for predicting no change, though it beat that against devices"}}, "limits": "This is an ideal, clean and static contact to an undoped sheet, unlike a metal that is evaporated straight onto one. The free sheet's edges are moved rigidly, which leaves out the contact's screening of the gap and the mixing of their states. Barriers read from transistors can be far lower. Only pure Fe, Co and Ni have spin, and no charge density wave is looked for. The sheet can shift one thin slab's work function by up to about 0.3 eV.", "definitions": "The electron barrier is the sheet's conduction edge less the Fermi level, and the hole barrier the Fermi level less its valence edge. The spacing is between the two facing planes of atoms. The work of separation parts the two without letting either relax.", "free_sheet": {"structure": "puckered", "lattice_A": [4.163, 4.5], "ionisation_energy_eV": 4.752, "electron_affinity_eV": 3.206}, "values": {"electron_barrier_eV": 1.341, "hole_barrier_eV": 0.204, "work_function_of_slab_underside_eV": 4.807, "vacuum_level_change_on_adding_sheet_eV": -0.166, "rigid_work_of_separation_J_per_m2": 0.389, "spacing_between_outer_planes_A": 3.285}, "cells": [{"contact_thickness": "2 layers", "contact_strains": [-0.0029, -0.0172], "area_A2": 131.15, "weight": 0.312, "values": {"electron_barrier_eV": 1.329, "hole_barrier_eV": 0.216, "work_function_of_slab_underside_eV": 4.792, "vacuum_level_change_on_adding_sheet_eV": -0.163, "rigid_work_of_separation_J_per_m2": 0.387, "spacing_between_outer_planes_A": 3.301}, "largest_force_eV_per_A": 0.015, "structure_from_learned_potential": {"cell_A": [[-8.326, 4.5, 0.0], [-4.163, -13.501, 0.0], [0.0, 0.0, 30.756]], "symbols": ["Sn", "Sn", "Se", "Se", "Sn", "Sn", "Se", "Se", "Sn", "Sn", "Se", "Se", "Sn", "Sn", "Se", "Se", "Sn", "Sn", "Se", "Se", "Sn", "Sn", "Se", "Se", "Sn", "Sn", "Se", "Se", "Te", "Te", "Te", "Te", "Te", "Te", "Te", "Te", "Te", "Te", "Te", "Te", "V", "V", "V", "V", "V", "V", "V", "V", "V", "V", "V", "V", "Te", "Te", "Te", "Te", "Te", "Te", "Te", "Te", "Te", "Te", "Te", "Te", "Te", "Te", "Te", "Te", "Te", "Te", "Te", "Te", "Te", "Te", "Te", "Te", "V", "V", "V", "V", "V", "V", "V", "V", "V", "V", "V", "V", "Te", "Te", "Te", "Te", "Te", "Te", "Te", "Te", "Te", "Te", "Te", "Te"], "positions_A": [[-11.644, -12.493, 20.825], [-9.549, -10.216, 23.728], [-11.631, -12.103, 23.512], [-9.544, -9.866, 21.039], [-11.628, -7.989, 20.822], [-9.555, -5.714, 23.75], [-11.63, -7.601, 23.514], [-9.548, -5.375, 21.06], [-11.645, -3.515, 20.811], [-9.551, -1.22, 23.722], [-11.632, -3.106, 23.497], [-9.55, -0.872, 21.032], [-7.475, -12.515, 20.814], [-5.39, -10.219, 23.733], [-7.469, -12.105, 23.504], [-5.396, -9.879, 21.042], [-7.472, -7.982, 20.826], [-5.387, -5.718, 23.741], [-7.468, -7.601, 23.516], [-5.377, -5.363, 21.054], [-7.467, -3.5, 20.819], [-5.391, -1.215, 23.738], [-7.467, -3.103, 23.511], [-5.394, -0.878, 21.046], [-3.3, -3.48, 20.824], [-1.226, -1.216, 23.756], [-3.304, -3.099, 23.515], [-1.214, -0.869, 21.068], [0.028, 0.007, 17.448], [-5.869, 1.88, 17.454], [-3.444, -0.736, 17.46], [-1.017, -3.361, 17.46], [-6.921, -1.486, 17.458], [-4.486, -4.115, 17.449], [-2.054, -6.743, 17.449], [-7.951, -4.864, 17.453], [-5.524, -7.491, 17.46], [-3.102, -10.11, 17.463], [-8.998, -8.236, 17.455], [-6.57, -10.864, 17.452], [-1.486, -1.369, 15.744], [-7.382, 0.509, 15.739], [-4.957, -2.109, 15.748], [-2.517, -4.742, 15.744], [-8.42, -2.863, 15.738], [-5.99, -5.498, 15.742], [-3.566, -8.117, 15.738], [-9.469, -6.236, 15.747], [-7.031, -8.866, 15.742], [-4.604, -11.486, 15.746], [-10.495, -9.622, 15.743], [-3.911, 1.26, 15.736], [-7.85, 2.507, 14.031], [-5.421, -0.119, 14.028], [-2.995, -2.743, 14.034], [-8.89, -0.867, 14.025], [-6.459, -3.495, 14.032], [-4.032, -6.118, 14.028], [-9.93, -4.245, 14.028], [-7.505, -6.869, 14.034], [-5.074, -9.494, 14.028], [-10.971, -7.619, 14.035], [-8.541, -10.243, 14.027], [-1.948, 0.631, 14.031], [0.0, 0.0, 10.435], [-5.898, 1.875, 10.435], [-3.469, -0.75, 10.435], [-1.041, -3.375, 10.435], [-6.939, -1.5, 10.435], [-4.51, -4.125, 10.435], [-2.082, -6.75, 10.435], [-7.979, -4.875, 10.435], [-5.551, -7.5, 10.435], [-3.122, -10.126, 10.435], [-9.02, -8.25, 10.435], [-6.592, -10.876, 10.435], [-1.503, -1.375, 8.72], [-7.401, 0.5, 8.72], [-4.973, -2.125, 8.72], [-2.544, -4.75, 8.72], [-8.442, -2.875, 8.72], [-6.013, -5.5, 8.72], [-3.585, -8.126, 8.72], [-9.483, -6.25, 8.72], [-7.054, -8.876, 8.72], [-4.626, -11.501, 8.72], [-10.524, -9.626, 8.72], [-3.932, 1.25, 8.72], [-7.864, 2.5, 7.0], [-5.435, -0.125, 7.0], [-3.007, -2.75, 7.0], [-8.904, -0.875, 7.0], [-6.476, -3.5, 7.0], [-4.048, -6.125, 7.0], [-9.945, -4.25, 7.0], [-7.517, -6.875, 7.0], [-5.088, -9.5, 7.0], [-10.986, -7.625, 7.0], [-8.558, -10.251, 7.0], [-1.966, 0.625, 7.0]]}, "structure_after_dft": {"cell_A": [[-8.326, 4.5, 0.0], [-4.163, -13.501, 0.0], [0.0, 0.0, 30.756]], "symbols": ["Sn", "Sn", "Se", "Se", "Sn", "Sn", "Se", "Se", "Sn", "Sn", "Se", "Se", "Sn", "Sn", "Se", "Se", "Sn", "Sn", "Se", "Se", "Sn", "Sn", "Se", "Se", "Sn", "Sn", "Se", "Se", "Te", "Te", "Te", "Te", "Te", "Te", "Te", "Te", "Te", "Te", "Te", "Te", "V", "V", "V", "V", "V", "V", "V", "V", "V", "V", "V", "V", "Te", "Te", "Te", "Te", "Te", "Te", "Te", "Te", "Te", "Te", "Te", "Te", "Te", "Te", "Te", "Te", "Te", "Te", "Te", "Te", "Te", "Te", "Te", "Te", "V", "V", "V", "V", "V", "V", "V", "V", "V", "V", "V", "V", "Te", "Te", "Te", "Te", "Te", "Te", "Te", "Te", "Te", "Te", "Te", "Te"], "positions_A": [[-11.604, -12.453, 20.717], [-9.516, -10.194, 23.616], [-11.594, -12.068, 23.4], [-9.512, -9.826, 20.934], [-11.586, -7.937, 20.717], [-9.517, -5.698, 23.633], [-11.601, -7.58, 23.406], [-9.515, -5.352, 20.951], [-11.612, -3.471, 20.711], [-9.522, -1.203, 23.619], [-11.598, -3.072, 23.394], [-9.519, -0.834, 20.937], [-7.445, -12.472, 20.712], [-5.362, -10.21, 23.629], [-7.439, -12.079, 23.398], [-5.361, -9.848, 20.947], [-7.43, -7.932, 20.722], [-5.348, -5.688, 23.62], [-7.43, -7.569, 23.407], [-5.345, -5.329, 20.938], [-7.433, -3.456, 20.715], [-5.359, -1.208, 23.635], [-7.441, -3.081, 23.403], [-5.358, -0.855, 20.954], [-3.258, -3.427, 20.72], [-1.185, -1.19, 23.627], [-3.27, -3.074, 23.408], [-1.183, -0.84, 20.945], [0.014, -0.014, 17.392], [-5.858, 1.869, 17.421], [-3.449, -0.752, 17.418], [-1.024, -3.374, 17.422], [-6.923, -1.488, 17.427], [-4.502, -4.134, 17.395], [-2.046, -6.752, 17.417], [-7.959, -4.887, 17.402], [-5.52, -7.504, 17.426], [-3.106, -10.117, 17.428], [-9.013, -8.251, 17.408], [-6.568, -10.868, 17.419], [-1.52, -1.407, 15.682], [-7.377, 0.52, 15.685], [-4.979, -2.124, 15.693], [-2.53, -4.756, 15.689], [-8.402, -2.867, 15.684], [-6.015, -5.538, 15.681], [-3.548, -8.108, 15.68], [-9.502, -6.264, 15.688], [-7.038, -8.862, 15.689], [-4.607, -11.492, 15.692], [-10.513, -9.653, 15.686], [-3.885, 1.26, 15.68], [-7.862, 2.492, 13.974], [-5.423, -0.123, 13.986], [-3.016, -2.762, 13.977], [-8.89, -0.874, 13.985], [-6.467, -3.512, 13.98], [-4.036, -6.13, 13.975], [-9.931, -4.252, 13.982], [-7.524, -6.885, 13.974], [-5.076, -9.497, 13.987], [-10.988, -7.638, 13.98], [-8.542, -10.253, 13.98], [-1.951, 0.618, 13.98], [0.0, 0.0, 10.57], [-5.898, 1.875, 10.57], [-3.469, -0.75, 10.57], [-1.041, -3.375, 10.57], [-6.939, -1.5, 10.57], [-4.51, -4.125, 10.57], [-2.082, -6.75, 10.57], [-7.979, -4.875, 10.57], [-5.551, -7.5, 10.57], [-3.122, -10.126, 10.57], [-9.02, -8.25, 10.57], [-6.592, -10.876, 10.57], [-1.503, -1.375, 8.865], [-7.401, 0.5, 8.865], [-4.973, -2.125, 8.865], [-2.544, -4.75, 8.865], [-8.442, -2.875, 8.865], [-6.013, -5.5, 8.865], [-3.585, -8.126, 8.865], [-9.483, -6.25, 8.865], [-7.054, -8.876, 8.865], [-4.626, -11.501, 8.865], [-10.524, -9.626, 8.865], [-3.932, 1.25, 8.865], [-7.864, 2.5, 7.134], [-5.435, -0.125, 7.134], [-3.007, -2.75, 7.134], [-8.904, -0.875, 7.134], [-6.476, -3.5, 7.134], [-4.048, -6.125, 7.134], [-9.945, -4.25, 7.134], [-7.517, -6.875, 7.134], [-5.088, -9.5, 7.134], [-10.986, -7.625, 7.134], [-8.558, -10.251, 7.134], [-1.966, 0.625, 7.134]]}}, {"contact_thickness": "2 layers", "contact_strains": [0.039, -0.0299], "area_A2": 168.62, "weight": 0.688, "values": {"electron_barrier_eV": 1.346, "hole_barrier_eV": 0.199, "work_function_of_slab_underside_eV": 4.814, "vacuum_level_change_on_adding_sheet_eV": -0.167, "rigid_work_of_separation_J_per_m2": 0.389, "spacing_between_outer_planes_A": 3.277}, "largest_force_eV_per_A": 0.018, "structure_from_learned_potential": {"cell_A": [[-8.326, 4.5, 0.0], [-12.489, -13.501, 0.0], [0.0, 0.0, 30.568]], "symbols": ["Sn", "Sn", "Se", "Se", "Sn", "Sn", "Se", "Se", "Sn", "Sn", "Se", "Se", "Sn", "Sn", "Se", "Se", "Sn", "Sn", "Se", "Se", "Sn", "Sn", "Se", "Se", "Sn", "Sn", "Se", "Se", "Sn", "Sn", "Se", "Se", "Sn", "Sn", "Se", "Se", "Te", "Te", "Te", "Te", "Te", "Te", "Te", "Te", "Te", "Te", "Te", "Te", "Te", "Te", "Te", "V", "V", "V", "V", "V", "V", "V", "V", "V", "V", "V", "V", "V", "V", "V", "Te", "Te", "Te", "Te", "Te", "Te", "Te", "Te", "Te", "Te", "Te", "Te", "Te", "Te", "Te", "Te", "Te", "Te", "Te", "Te", "Te", "Te", "Te", "Te", "Te", "Te", "Te", "Te", "Te", "Te", "V", "V", "V", "V", "V", "V", "V", "V", "V", "V", "V", "V", "V", "V", "V", "Te", "Te", "Te", "Te", "Te", "Te", "Te", "Te", "Te", "Te", "Te", "Te", "Te", "Te", "Te"], "positions_A": [[-31.143, -14.06, 20.622], [-29.075, -11.767, 23.559], [-31.154, -13.65, 23.307], [-29.075, -11.413, 20.869], [-26.994, -14.032, 20.654], [-24.915, -11.763, 23.562], [-26.99, -13.652, 23.349], [-24.91, -11.439, 20.865], [-26.978, -9.555, 20.625], [-24.914, -7.271, 23.549], [-26.992, -9.154, 23.321], [-24.914, -6.914, 20.864], [-22.824, -14.028, 20.663], [-20.751, -11.771, 23.568], [-22.831, -13.653, 23.364], [-20.746, -11.437, 20.877], [-22.812, -9.574, 20.611], [-20.748, -7.268, 23.551], [-22.828, -9.151, 23.295], [-20.747, -6.905, 20.863], [-22.825, -5.026, 20.669], [-20.752, -2.766, 23.568], [-22.828, -4.652, 23.367], [-20.745, -2.441, 20.872], [-18.66, -9.543, 20.64], [-16.586, -7.262, 23.558], [-18.662, -9.15, 23.33], [-16.585, -6.928, 20.863], [-18.655, -5.037, 20.65], [-16.588, -2.772, 23.561], [-18.668, -4.654, 23.351], [-16.588, -2.428, 20.872], [-14.486, -5.071, 20.611], [-12.423, -2.767, 23.543], [-14.502, -4.651, 23.3], [-12.424, -2.404, 20.857], [-7.088, 1.232, 17.295], [-3.488, 0.624, 17.298], [0.124, 0.022, 17.309], [-9.597, -1.472, 17.291], [-5.982, -2.068, 17.301], [-2.365, -2.666, 17.303], [-12.09, -4.18, 17.305], [-8.476, -4.775, 17.306], [-4.87, -5.369, 17.292], [-14.58, -6.866, 17.305], [-10.969, -7.467, 17.301], [-7.369, -8.071, 17.294], [-17.081, -9.571, 17.3], [-13.481, -10.17, 17.29], [-9.873, -10.77, 17.297], [-7.576, -0.776, 15.603], [-3.964, -1.385, 15.601], [-8.679, 2.52, 15.598], [-10.074, -3.49, 15.608], [-6.47, -4.074, 15.604], [-11.186, -0.165, 15.6], [-12.565, -6.184, 15.6], [-8.956, -6.781, 15.598], [-13.674, -2.889, 15.605], [-15.074, -8.867, 15.603], [-11.463, -9.469, 15.602], [-16.178, -5.582, 15.604], [-5.071, 1.917, 15.601], [-13.956, -12.192, 15.608], [-18.682, -8.281, 15.607], [-5.555, -0.084, 13.904], [-1.947, -0.684, 13.902], [-6.662, 3.219, 13.905], [-8.057, -2.782, 13.907], [-4.45, -3.381, 13.901], [-9.163, 0.518, 13.902], [-10.549, -5.484, 13.902], [-6.937, -6.082, 13.907], [-11.659, -2.183, 13.91], [-13.052, -8.182, 13.901], [-9.44, -8.785, 13.903], [-14.158, -4.886, 13.904], [-15.543, -10.882, 13.91], [-11.941, -11.483, 13.91], [-16.663, -7.582, 13.905], [-7.216, 1.2, 10.406], [-3.608, 0.6, 10.406], [0.0, 0.0, 10.406], [-9.714, -1.5, 10.406], [-6.106, -2.1, 10.406], [-2.498, -2.7, 10.406], [-12.212, -4.2, 10.406], [-8.604, -4.8, 10.406], [-4.996, -5.4, 10.406], [-14.71, -6.9, 10.406], [-11.102, -7.5, 10.406], [-7.494, -8.1, 10.406], [-17.208, -9.6, 10.406], [-13.6, -10.201, 10.406], [-9.992, -10.801, 10.406], [-7.679, -0.8, 8.708], [-4.071, -1.4, 8.708], [-8.789, 2.5, 8.708], [-10.177, -3.5, 8.708], [-6.568, -4.1, 8.708], [-11.287, -0.2, 8.708], [-12.674, -6.2, 8.708], [-9.066, -6.8, 8.708], [-13.785, -2.9, 8.708], [-15.172, -8.9, 8.708], [-11.564, -9.5, 8.708], [-16.282, -5.6, 8.708], [-5.181, 1.9, 8.708], [-14.062, -12.201, 8.708], [-18.78, -8.3, 8.708], [-5.643, -0.1, 7.0], [-2.035, -0.7, 7.0], [-6.754, 3.2, 7.0], [-8.141, -2.8, 7.0], [-4.533, -3.4, 7.0], [-9.251, 0.5, 7.0], [-10.639, -5.5, 7.0], [-7.031, -6.1, 7.0], [-11.749, -2.2, 7.0], [-13.137, -8.2, 7.0], [-9.529, -8.8, 7.0], [-14.247, -4.9, 7.0], [-15.635, -10.901, 7.0], [-12.027, -11.501, 7.0], [-16.745, -7.6, 7.0]]}, "structure_after_dft": {"cell_A": [[-8.326, 4.5, 0.0], [-12.489, -13.501, 0.0], [0.0, 0.0, 30.568]], "symbols": ["Sn", "Sn", "Se", "Se", "Sn", "Sn", "Se", "Se", "Sn", "Sn", "Se", "Se", "Sn", "Sn", "Se", "Se", "Sn", "Sn", "Se", "Se", "Sn", "Sn", "Se", "Se", "Sn", "Sn", "Se", "Se", "Sn", "Sn", "Se", "Se", "Sn", "Sn", "Se", "Se", "Te", "Te", "Te", "Te", "Te", "Te", "Te", "Te", "Te", "Te", "Te", "Te", "Te", "Te", "Te", "V", "V", "V", "V", "V", "V", "V", "V", "V", "V", "V", "V", "V", "V", "V", "Te", "Te", "Te", "Te", "Te", "Te", "Te", "Te", "Te", "Te", "Te", "Te", "Te", "Te", "Te", "Te", "Te", "Te", "Te", "Te", "Te", "Te", "Te", "Te", "Te", "Te", "Te", "Te", "Te", "Te", "V", "V", "V", "V", "V", "V", "V", "V", "V", "V", "V", "V", "V", "V", "V", "Te", "Te", "Te", "Te", "Te", "Te", "Te", "Te", "Te", "Te", "Te", "Te", "Te", "Te", "Te"], "positions_A": [[-31.157, -14.044, 20.534], [-29.087, -11.755, 23.446], [-31.171, -13.631, 23.214], [-29.087, -11.398, 20.762], [-27.017, -14.01, 20.562], [-24.921, -11.765, 23.468], [-27.006, -13.637, 23.25], [-24.92, -11.42, 20.781], [-26.984, -9.526, 20.543], [-24.922, -7.27, 23.466], [-27.008, -9.144, 23.235], [-24.93, -6.903, 20.788], [-22.845, -13.999, 20.569], [-20.757, -11.776, 23.486], [-22.843, -13.647, 23.266], [-20.759, -11.425, 20.804], [-22.819, -9.552, 20.524], [-20.762, -7.257, 23.444], [-22.846, -9.134, 23.205], [-20.764, -6.892, 20.763], [-22.854, -4.999, 20.57], [-20.758, -2.772, 23.481], [-22.842, -4.642, 23.264], [-20.757, -2.426, 20.794], [-18.682, -9.526, 20.549], [-16.596, -7.258, 23.456], [-18.68, -9.131, 23.232], [-16.595, -6.908, 20.769], [-18.669, -5.008, 20.559], [-16.595, -2.775, 23.48], [-18.681, -4.647, 23.256], [-16.6, -2.415, 20.801], [-14.489, -5.044, 20.528], [-12.435, -2.762, 23.451], [-14.519, -4.639, 23.214], [-12.44, -2.394, 20.773], [-7.048, 1.248, 17.278], [-3.458, 0.635, 17.284], [0.157, 0.028, 17.286], [-9.55, -1.475, 17.25], [-5.946, -2.076, 17.273], [-2.326, -2.663, 17.281], [-12.062, -4.173, 17.288], [-8.434, -4.768, 17.278], [-4.816, -5.363, 17.25], [-14.544, -6.871, 17.28], [-10.928, -7.456, 17.28], [-7.335, -8.057, 17.279], [-17.03, -9.562, 17.263], [-13.427, -10.168, 17.244], [-9.833, -10.778, 17.262], [-7.528, -0.749, 15.57], [-3.945, -1.365, 15.574], [-8.658, 2.535, 15.561], [-10.06, -3.509, 15.566], [-6.432, -4.082, 15.552], [-11.123, -0.153, 15.552], [-12.549, -6.168, 15.568], [-8.927, -6.765, 15.557], [-13.652, -2.89, 15.563], [-15.02, -8.865, 15.549], [-11.402, -9.447, 15.56], [-16.147, -5.557, 15.575], [-5.041, 1.929, 15.558], [-13.941, -12.204, 15.567], [-18.659, -8.297, 15.559], [-5.536, -0.079, 13.873], [-1.936, -0.686, 13.87], [-6.648, 3.216, 13.866], [-8.042, -2.776, 13.89], [-4.427, -3.374, 13.877], [-9.136, 0.526, 13.867], [-10.537, -5.486, 13.867], [-6.921, -6.084, 13.869], [-11.643, -2.182, 13.883], [-13.024, -8.174, 13.869], [-9.415, -8.777, 13.869], [-14.145, -4.884, 13.873], [-15.526, -10.883, 13.875], [-11.926, -11.479, 13.889], [-16.644, -7.574, 13.884], [-7.216, 1.2, 10.512], [-3.608, 0.6, 10.512], [0.0, 0.0, 10.512], [-9.714, -1.5, 10.512], [-6.106, -2.1, 10.512], [-2.498, -2.7, 10.512], [-12.212, -4.2, 10.512], [-8.604, -4.8, 10.512], [-4.996, -5.4, 10.512], [-14.71, -6.9, 10.512], [-11.102, -7.5, 10.512], [-7.494, -8.1, 10.512], [-17.208, -9.6, 10.512], [-13.6, -10.201, 10.512], [-9.992, -10.801, 10.512], [-7.679, -0.8, 8.822], [-4.071, -1.4, 8.822], [-8.789, 2.5, 8.822], [-10.177, -3.5, 8.822], [-6.568, -4.1, 8.822], [-11.287, -0.2, 8.822], [-12.674, -6.2, 8.822], [-9.066, -6.8, 8.822], [-13.785, -2.9, 8.822], [-15.172, -8.9, 8.822], [-11.564, -9.5, 8.822], [-16.282, -5.6, 8.822], [-5.181, 1.9, 8.822], [-14.062, -12.201, 8.822], [-18.78, -8.3, 8.822], [-5.643, -0.1, 7.108], [-2.035, -0.7, 7.108], [-6.754, 3.2, 7.108], [-8.141, -2.8, 7.108], [-4.533, -3.4, 7.108], [-9.251, 0.5, 7.108], [-10.639, -5.5, 7.108], [-7.031, -6.1, 7.108], [-11.749, -2.2, 7.108], [-13.137, -8.2, 7.108], [-9.529, -8.8, 7.108], [-14.247, -4.9, 7.108], [-15.635, -10.901, 7.108], [-12.027, -11.501, 7.108], [-16.745, -7.6, 7.108]]}}], "run_times": ["starting structure from the learned potential PET-MAD, 2 runs (100 to 126 atoms): 30 to 41 s each on 16 vCPUs (Intel Xeon).", "r²SCAN+rVV10 relaxation in our DFT code, 2 runs (100 to 126 atoms): 322 to 1,121 s each on 60 vCPUs (AMD EPYC).", "r²SCAN+rVV10 single point in our DFT code, 2 runs (100 to 126 atoms): 195 to 200 s each on 60 vCPUs (AMD EPYC).", "r²SCAN+rVV10 single points on the whole and its two parts in our DFT code, 2 runs (100 to 126 atoms): 220 to 394 s each on 60 vCPUs (AMD EPYC, Intel Xeon)."]}